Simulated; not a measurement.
{"formula": "Ca3Ag4Sn2", "space_group": "C2/m", "property": "Mössbauer parameters", "of": {"nucleus": "119Sn"}, "method": {"name": "r²SCAN", "program": "dft", "known_error": "In our tests its isomer shifts missed 27 measured ones by 0.12 mm/s on average, and its splittings were typically a quarter off, and too large for tin(II)."}, "notes": ["The parameters are for atoms at rest. Velocities are for the γ ray of 23.87 keV. The splitting has the sign of eQVzz, for the excited level's tabulated quadrupole moment Q of −132 mb (Stone, IAEA, INDC(NDS)-0833, 2021).", "The isomer shift is against CaSnO₃ or SnO₂, from the density at the nucleus by a straight line that is fitted to the measured shifts of 27 sites. How well it ranks similar crystals hasn't been tested.", "Spin–orbit coupling is left out, which can move the gradients at and beside Sn. In our tests it moved some heavy elements' by next to nothing, and Bi's in Bi₂Se₃ by over half."], "structure": {"cell": {"a": 11.087, "b": 4.756, "c": 9.161, "beta": 114.78}, "sites": [["Ca", "2a", 0, 0, 0], ["Ca", "4i", 0.3484, 0, 0.3162], ["Ag", "4i", 0.0879, 0, 0.422], ["Ag", "4i", 0.2823, 0, 0.9467], ["Sn", "4i", 0.3651, 0, 0.6991]], "relaxed_in": "r²SCAN", "starting_structure": "a calculated one from the Alexandria database"}, "values": {"sites": {"Sn": {"isomer_shift_mm_per_s": 1.96, "quadrupole_splitting_mm_per_s": -1.4, "Vzz_1e21_V_per_m2": 16.9, "asymmetry": 0.03, "Vzz_axis": "towards a neighbouring Ag"}}}, "ground_state": {"method": "r²SCAN", "program": "dft", "energy_above_hull_meV_per_atom": 61, "magnetic_order": "none"}, "notes_on_the_results": {"notes": ["By Löwdin's projections, Sn's valence shell holds 1.53 s and 3.45 p electrons, of which the p orbital along the axis of Vzz holds 1.04 electrons, and the two across it 1.20 each on average. These counts move charge from anions to cations, so they compare only between sites with like neighbours, and to about 0.03 electron. In our tests an imbalance of under 0.2 electron followed the gradient poorly. In a few test crystals an s electron was worth about +3.6 mm/s of shift, and a p electron −0.4."]}, "run_times": {"this_property": ["r²SCAN single point with electric field gradients, 2 runs (9 atoms): 20 s (980 k-points) and 32 s (1,920 k-points) on 16 vCPUs (AMD EPYC).", "r²SCAN single point (9 atoms, 432 k-points): 16 s on 16 vCPUs (AMD EPYC).", "Together these used 18 vCPU-minutes."]}}